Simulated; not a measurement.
{"material": "amorphous Hf₀.₇Si₀.₃O₂ on GaN", "family": "amorphous insulators on GaN and silicon carbide", "design": {"channel": "GaN", "host": "Hf", "guest": "Si", "share": 0.3, "nitrogen": 0}, "what": "one periodic stack of amorphous Hf₀.₇Si₀.₃O₂ and GaN(0001), with two interfaces", "formula": "Ga120Hf26H18N120O83Si11", "method": "Quenched from the melt with the learned potential PET-MAD, and partly relaxed in r²SCAN with the channel's inner planes held. The barriers use this stack's line-up, HSE06 edges for the channel, and dielectric-dependent PBE0 edges for the vibrating glass. The channel is two mirrored halves, whose backs are capped with hydrogen and face each other across a gap.", "check_against_measurements": {"summary": "Barriers for holes were compared with 18 photoemission values from three groups, mostly of simple oxides on GaN. A change of insulator within one group's values was 0.63 eV off, against 1.03 eV for predicting no change, but among the metal oxides alone it was hardly better than predicting no change. Barriers for electrons failed the same check (1.6 eV off, no better than no change), and oxynitrides, the interface's own dipole and the other properties are unchecked.", "properties": {"barrier for holes": {"bar": "missed, with an error in a change of 0.63 eV, where 0.5 was allowed and predicting no change gives 1.03", "least_change_taken_as_resolved": "0.65 eV"}}, "failed": {"barrier for electrons": "an error in a change of 1.63 eV, against a bar of 0.50 and 1.60 for predicting no change"}}, "caveats": ["The hybrid's gaps of these glasses can miss those of real films by about 2 eV either way. Silica's is 9.9 eV against a measured 8.9 (Afanas'ev and Stesmans, 2000), and MgO's barriers on GaN are 2.3 eV for holes and 0.1 for electrons, against a measured 1.2 and 2.8 (Supardan and colleagues, 2019)."], "caution": "Some of these results are doubtful; see the notes after them.", "against_photoemission": "This very pair wasn't compared. In the check's HfO₂ on GaN, the barrier for holes is 0.31 eV above the median of 2 series of measurements (whose values span 1.3 eV). This design may miss by another amount.", "quench_ps": 13.8, "barriers_ev": {"electrons": 2.212, "holes": 1.535}, "r2scan_gap_at_one_k_point_ev": 1.987, "largest_force_left_ev_angstrom": 0.081, "structure_from_learned_potential": {"lattice_angstrom": [[9.567, 5.524, 0.0], [-9.567, 5.524, 0.0], [0.0, 0.0, 46.121]], "sites_fractional": [["Ga", 0.0015, 0.5032, 0.6112], ["Ga", 0.1675, 0.833, 0.6049], ["Ga", 0.9994, 0.0022, 0.6047], ["Ga", 0.1647, 0.3335, 0.6069], ["Ga", 0.3384, 0.6743, 0.607], ["Ga", 0.3314, 0.1649, 0.6075], ["Ga", 0.4991, 0.5015, 0.6074], ["Ga", 0.6666, 0.8332, 0.6063], ["Ga", 0.503, 0.0022, 0.6075], ["Ga", 0.6687, 0.3382, 0.6092], ["Ga", 0.8337, 0.6701, 0.6101], ["Ga", 0.8352, 0.1722, 0.6102], ["N", 0.1668, 0.665, 0.5945], ["N", 0.3364, 0.0012, 0.5934], ["N", 0.1676, 0.169, 0.5929], ["N", 0.3327, 0.503, 0.5946], ["N", 0.5025, 0.8363, 0.5923], ["N", 0.4992, 0.3326, 0.595], ["N", 0.6673, 0.666, 0.594], ["N", 0.8328, 0.005, 0.5947], ["N", 0.67, 0.1724, 0.5952], ["N", 0.8367, 0.505, 0.5956], ["N", 0.9975, 0.8327, 0.5934], ["N", 0.9997, 0.3376, 0.5948], ["Ga", 0.1661, 0.6652, 0.552], ["Ga", 0.3344, 0.0005, 0.5515], ["Ga", 0.1674, 0.1673, 0.5512], ["Ga", 0.3334, 0.5005, 0.552], ["Ga", 0.5001, 0.8338, 0.5511], ["Ga", 0.5003, 0.3329, 0.5523], ["Ga", 0.6673, 0.6664, 0.5519], ["Ga", 0.8328, 0.0013, 0.5519], ["Ga", 0.6676, 0.1678, 0.5526], ["Ga", 0.8344, 0.5011, 0.553], ["Ga", 0.9986, 0.8322, 0.5514], ["Ga", 0.9994, 0.3342, 0.5525], ["N", 0.0, 0.5, 0.5382], ["N", 0.1667, 0.8333, 0.5382], ["N", 0.0, 0.0, 0.5382], ["N", 0.1667, 0.3333, 0.5382], ["N", 0.3333, 0.6667, 0.5382], ["N", 0.3333, 0.1667, 0.5382], ["N", 0.5, 0.5, 0.5382], ["N", 0.6667, 0.8333, 0.5382], ["N", 0.5, 0.0, 0.5382], ["N", 0.6667, 0.3333, 0.5382], ["N", 0.8333, 0.6667, 0.5382], ["N", 0.8333, 0.1667, 0.5382], ["Ga", 0.0, 0.5, 0.4957], ["Ga", 0.1667, 0.8333, 0.4957], ["Ga", 0.0, 0.0, 0.4957], ["Ga", 0.1667, 0.3333, 0.4957], ["Ga", 0.3333, 0.6667, 0.4957], ["Ga", 0.3333, 0.1667, 0.4957], ["Ga", 0.5, 0.5, 0.4957], ["Ga", 0.6667, 0.8333, 0.4957], ["Ga", 0.5, 0.0, 0.4957], ["Ga", 0.6667, 0.3333, 0.4957], ["Ga", 0.8333, 0.6667, 0.4957], ["Ga", 0.8333, 0.1667, 0.4957], ["N", 0.1667, 0.6667, 0.4818], ["N", 0.3333, 1.0, 0.4818], ["N", 0.1667, 0.1667, 0.4818], ["N", 0.3333, 0.5, 0.4818], ["N", 0.5, 0.8333, 0.4818], ["N", 0.5, 0.3333, 0.4818], ["N", 0.6667, 0.6667, 0.4818], ["N", 0.8333, 1.0, 0.4818], ["N", 0.6667, 0.1667, 0.4818], ["N", 0.8333, 0.5, 0.4818], ["N", 0.0, 0.8333, 0.4818], ["N", 1.0, 0.3333, 0.4818], ["Ga", 0.1667, 0.6667, 0.4394], ["Ga", 0.3333, 1.0, 0.4394], ["Ga", 0.1667, 0.1667, 0.4394], ["Ga", 0.3333, 0.5, 0.4394], ["Ga", 0.5, 0.8333, 0.4394], ["Ga", 0.5, 0.3333, 0.4394], ["Ga", 0.6667, 0.6667, 0.4394], ["Ga", 0.8333, 1.0, 0.4394], ["Ga", 0.6667, 0.1667, 0.4394], ["Ga", 0.8333, 0.5, 0.4394], ["Ga", 0.0, 0.8333, 0.4394], ["Ga", 1.0, 0.3333, 0.4394], ["N", 0.0, 0.5, 0.4255], ["N", 0.1667, 0.8333, 0.4255], ["N", 0.0, 0.0, 0.4255], ["N", 0.1667, 0.3333, 0.4255], ["N", 0.3333, 0.6667, 0.4255], ["N", 0.3333, 0.1667, 0.4255], ["N", 0.5, 0.5, 0.4255], ["N", 0.6667, 0.8333, 0.4255], ["N", 0.5, 0.0, 0.4255], ["N", 0.6667, 0.3333, 0.4255], ["N", 0.8333, 0.6667, 0.4255], ["N", 0.8333, 0.1667, 0.4255], ["Ga", 0.0, 0.5, 0.3831], ["Ga", 0.1667, 0.8333, 0.3831], ["Ga", 0.0, 0.0, 0.3831], ["Ga", 0.1667, 0.3333, 0.3831], ["Ga", 0.3333, 0.6667, 0.3831], ["Ga", 0.3333, 0.1667, 0.3831], ["Ga", 0.5, 0.5, 0.3831], ["Ga", 0.6667, 0.8333, 0.3831], ["Ga", 0.5, 0.0, 0.3831], ["Ga", 0.6667, 0.3333, 0.3831], ["Ga", 0.8333, 0.6667, 0.3831], ["Ga", 0.8333, 0.1667, 0.3831], ["N", 0.1667, 0.6667, 0.3692], ["N", 0.3333, 1.0, 0.3692], ["N", 0.1667, 0.1667, 0.3692], ["N", 0.3333, 0.5, 0.3692], ["N", 0.5, 0.8333, 0.3692], ["N", 0.5, 0.3333, 0.3692], ["N", 0.6667, 0.6667, 0.3692], ["N", 0.8333, 1.0, 0.3692], ["N", 0.6667, 0.1667, 0.3692], ["N", 0.8333, 0.5, 0.3692], ["N", 0.0, 0.8333, 0.3692], ["N", 1.0, 0.3333, 0.3692], ["H", 0.3333, 1.0, 0.3471], ["H", 0.1667, 0.1667, 0.3471], ["H", 0.3333, 0.5, 0.3471], ["H", 0.5, 0.8333, 0.3471], ["H", 0.6667, 0.6667, 0.3471], ["H", 0.6667, 0.1667, 0.3471], ["H", 0.8333, 0.5, 0.3471], ["H", 0.0, 0.8333, 0.3471], ["H", 1.0, 0.3333, 0.3471], ["Ga", 0.9991, 0.4975, 0.9982], ["Ga", 0.1688, 0.8288, 0.0005], ["Ga", 0.0012, 0.0012, 0.9998], ["Ga", 0.1663, 0.3303, 0.9988], ["Ga", 0.3344, 0.6604, 0.9984], ["Ga", 0.3282, 0.161, 0.0024], ["Ga", 0.4985, 0.4907, 0.9999], ["Ga", 0.6665, 0.8272, 0.9998], ["Ga", 0.5002, 0.9977, 0.0004], ["Ga", 0.6649, 0.3288, 0.9996], ["Ga", 0.8373, 0.6658, 0.9991], ["Ga", 0.8353, 0.1667, 0.0011], ["N", 0.1679, 0.6614, 0.0133], ["N", 0.3341, 0.9944, 0.0148], ["N", 0.1631, 0.1648, 0.0149], ["N", 0.3336, 0.4945, 0.0134], ["N", 0.5006, 0.8303, 0.0127], ["N", 0.499, 0.3248, 0.0148], ["N", 0.6666, 0.6594, 0.0136], ["N", 0.8322, 0.9977, 0.014], ["N", 0.6668, 0.1646, 0.0137], ["N", 0.831, 0.497, 0.0128], ["N", 0.0031, 0.8338, 0.0134], ["N", 0.0009, 0.3344, 0.0136], ["Ga", 0.167, 0.6655, 0.0557], ["Ga", 0.3335, 0.999, 0.0566], ["Ga", 0.1657, 0.1667, 0.0566], ["Ga", 0.3332, 0.499, 0.0557], ["Ga", 0.4999, 0.8326, 0.0556], ["Ga", 0.5003, 0.3325, 0.0566], ["Ga", 0.6667, 0.6653, 0.0559], ["Ga", 0.8333, 0.9997, 0.0562], ["Ga", 0.6666, 0.1667, 0.0562], ["Ga", 0.8332, 0.4998, 0.0556], ["Ga", 0.0006, 0.8338, 0.056], ["Ga", 0.0008, 0.3342, 0.0559], ["N", 0.0, 0.5, 0.0702], ["N", 0.1667, 0.8333, 0.0702], ["N", 0.0, 0.0, 0.0702], ["N", 0.1667, 0.3333, 0.0702], ["N", 0.3333, 0.6667, 0.0702], ["N", 0.3333, 0.1667, 0.0702], ["N", 0.5, 0.5, 0.0702], ["N", 0.6667, 0.8333, 0.0702], ["N", 0.5, 0.0, 0.0702], ["N", 0.6667, 0.3333, 0.0702], ["N", 0.8333, 0.6667, 0.0702], ["N", 0.8333, 0.1667, 0.0702], ["Ga", 0.0, 0.5, 0.1126], ["Ga", 0.1667, 0.8333, 0.1126], ["Ga", 0.0, 0.0, 0.1126], ["Ga", 0.1667, 0.3333, 0.1126], ["Ga", 0.3333, 0.6667, 0.1126], ["Ga", 0.3333, 0.1667, 0.1126], ["Ga", 0.5, 0.5, 0.1126], ["Ga", 0.6667, 0.8333, 0.1126], ["Ga", 0.5, 0.0, 0.1126], ["Ga", 0.6667, 0.3333, 0.1126], ["Ga", 0.8333, 0.6667, 0.1126], ["Ga", 0.8333, 0.1667, 0.1126], ["N", 0.1667, 0.6667, 0.1265], ["N", 0.3333, 1.0, 0.1265], ["N", 0.1667, 0.1667, 0.1265], ["N", 0.3333, 0.5, 0.1265], ["N", 0.5, 0.8333, 0.1265], ["N", 0.5, 0.3333, 0.1265], ["N", 0.6667, 0.6667, 0.1265], ["N", 0.8333, 1.0, 0.1265], ["N", 0.6667, 0.1667, 0.1265], ["N", 0.8333, 0.5, 0.1265], ["N", 0.0, 0.8333, 0.1265], ["N", 1.0, 0.3333, 0.1265], ["Ga", 0.1667, 0.6667, 0.1689], ["Ga", 0.3333, 1.0, 0.1689], ["Ga", 0.1667, 0.1667, 0.1689], ["Ga", 0.3333, 0.5, 0.1689], ["Ga", 0.5, 0.8333, 0.1689], ["Ga", 0.5, 0.3333, 0.1689], ["Ga", 0.6667, 0.6667, 0.1689], ["Ga", 0.8333, 1.0, 0.1689], ["Ga", 0.6667, 0.1667, 0.1689], ["Ga", 0.8333, 0.5, 0.1689], ["Ga", 0.0, 0.8333, 0.1689], ["Ga", 1.0, 0.3333, 0.1689], ["N", 0.0, 0.5, 0.1828], ["N", 0.1667, 0.8333, 0.1828], ["N", 0.0, 0.0, 0.1828], ["N", 0.1667, 0.3333, 0.1828], ["N", 0.3333, 0.6667, 0.1828], ["N", 0.3333, 0.1667, 0.1828], ["N", 0.5, 0.5, 0.1828], ["N", 0.6667, 0.8333, 0.1828], ["N", 0.5, 0.0, 0.1828], ["N", 0.6667, 0.3333, 0.1828], ["N", 0.8333, 0.6667, 0.1828], ["N", 0.8333, 0.1667, 0.1828], ["Ga", 0.0, 0.5, 0.2252], ["Ga", 0.1667, 0.8333, 0.2252], ["Ga", 0.0, 0.0, 0.2252], ["Ga", 0.1667, 0.3333, 0.2252], ["Ga", 0.3333, 0.6667, 0.2252], ["Ga", 0.3333, 0.1667, 0.2252], ["Ga", 0.5, 0.5, 0.2252], ["Ga", 0.6667, 0.8333, 0.2252], ["Ga", 0.5, 0.0, 0.2252], ["Ga", 0.6667, 0.3333, 0.2252], ["Ga", 0.8333, 0.6667, 0.2252], ["Ga", 0.8333, 0.1667, 0.2252], ["N", 0.1667, 0.6667, 0.2391], ["N", 0.3333, 1.0, 0.2391], ["N", 0.1667, 0.1667, 0.2391], ["N", 0.3333, 0.5, 0.2391], ["N", 0.5, 0.8333, 0.2391], ["N", 0.5, 0.3333, 0.2391], ["N", 0.6667, 0.6667, 0.2391], ["N", 0.8333, 1.0, 0.2391], ["N", 0.6667, 0.1667, 0.2391], ["N", 0.8333, 0.5, 0.2391], ["N", 0.0, 0.8333, 0.2391], ["N", 1.0, 0.3333, 0.2391], ["H", 0.3333, 1.0, 0.2612], ["H", 0.1667, 0.1667, 0.2612], ["H", 0.3333, 0.5, 0.2612], ["H", 0.5, 0.8333, 0.2612], ["H", 0.6667, 0.6667, 0.2612], ["H", 0.6667, 0.1667, 0.2612], ["H", 0.8333, 0.5, 0.2612], ["H", 0.0, 0.8333, 0.2612], ["H", 1.0, 0.3333, 0.2612], ["O", 0.1443, 0.9071, 0.9095], ["O", 0.1961, 0.8472, 0.7627], ["O", 0.4655, 0.3986, 0.7002], ["Si", 0.5232, 0.8482, 0.6587], ["Hf", 0.1766, 0.0984, 0.7841], ["Si", 0.8333, 0.8285, 0.9485], ["O", 0.0753, 0.1071, 0.9005], ["O", 0.6881, 0.2587, 0.8956], ["Hf", 0.1719, 0.8892, 0.7225], ["O", 0.0134, 0.5168, 0.6518], ["O", 0.948, 0.9451, 0.7772], ["O", 0.2067, 0.7498, 0.8136], ["Hf", 0.8633, 0.8274, 0.6841], ["Hf", 0.784, 0.8002, 0.7573], ["O", 0.5225, 0.1295, 0.8417], ["O", 0.5401, 0.8617, 0.6929], ["O", 0.6647, 0.1758, 0.6973], ["Si", 0.5033, 0.859, 0.7747], ["O", 0.6536, 0.7239, 0.8684], ["O", 0.4419, 0.2333, 0.921], ["O", 0.5, 0.0187, 0.959], ["O", 0.8283, 0.8251, 0.9137], ["O", 0.2566, 0.5437, 0.6895], ["O", 0.0596, 0.1314, 0.8147], ["Hf", 0.9695, 0.2477, 0.8066], ["O", 0.3613, 0.0785, 0.7105], ["O", 0.4684, 0.7946, 0.9122], ["Hf", 0.6713, 0.1385, 0.934], ["Hf", 0.0035, 0.1761, 0.6779], ["Hf", 0.8858, 0.5758, 0.7386], ["O", 0.4856, 0.4869, 0.6474], ["O", 0.014, 0.9966, 0.6452], ["O", 0.4907, 0.5378, 0.7906], ["Si", 0.342, 0.6441, 0.9259], ["O", 0.4895, 0.4357, 0.9622], ["O", 0.4646, 0.0261, 0.9044], ["Hf", 0.041, 0.6594, 0.9308], ["Hf", 0.8113, 0.3299, 0.6777], ["Hf", 0.4818, 0.2129, 0.8789], ["O", 0.7078, 0.5851, 0.7572], ["O", 0.3568, 0.642, 0.96], ["O", 0.828, 0.1766, 0.9606], ["Hf", 0.3132, 0.0004, 0.9395], ["O", 0.684, 0.6779, 0.6986], ["Hf", 0.1786, 0.6582, 0.6779], ["O", 0.2018, 0.6449, 0.9163], ["O", 0.4901, 0.382, 0.8647], ["O", 0.646, 0.8234, 0.6456], ["O", 0.1416, 0.4219, 0.8059], ["O", 0.3767, 0.5368, 0.9078], ["O", 0.154, 0.8403, 0.6447], ["O", 0.9597, 0.9872, 0.9588], ["O", 0.2924, 0.1227, 0.6466], ["Si", 0.1544, 0.9815, 0.6558], ["O", 0.724, 0.188, 0.796], ["O", 0.6877, 0.3656, 0.6492], ["O", 0.4992, 0.9717, 0.7523], ["Hf", 0.297, 0.4962, 0.7777], ["O", 0.5008, 0.9254, 0.8074], ["O", 0.9754, 0.9146, 0.8632], ["O", 0.9055, 0.4131, 0.7458], ["O", 0.2636, 0.0617, 0.8648], ["O", 0.6464, 0.4212, 0.8043], ["Si", 0.6419, 0.5539, 0.7913], ["O", 0.5287, 0.9893, 0.6461], ["Hf", 0.6472, 0.5109, 0.6758], ["Si", 0.1148, 0.9988, 0.8855], ["Si", 0.5554, 0.3718, 0.9409], ["Hf", 0.913, 0.9025, 0.8209], ["O", 0.1871, 0.8213, 0.96], ["O", 0.2799, 0.1135, 0.9647], ["O", 0.9383, 0.5602, 0.894], ["O", 0.7574, 0.7177, 0.8026], ["O", 0.9584, 0.2199, 0.7636], ["Si", 0.0033, 0.3451, 0.7402], ["Si", 0.4624, 0.8932, 0.8877], ["O", 0.1609, 0.3142, 0.6467], ["O", 0.1913, 0.2432, 0.6987], ["O", 0.9867, 0.3176, 0.9073], ["O", 0.5248, 0.266, 0.7515], ["O", 0.774, 0.0493, 0.9128], ["Hf", 0.5, 0.0037, 0.7105], ["O", 0.9204, 0.7904, 0.7265], ["O", 0.1723, 0.0601, 0.7424], ["O", 0.8657, 0.2649, 0.8439], ["O", 0.651, 0.3125, 0.957], ["O", 0.9601, 0.6465, 0.7799], ["O", 0.8671, 0.2064, 0.6503], ["O", 0.8113, 0.6769, 0.6503], ["O", 0.102, 0.8976, 0.8113], ["Hf", 0.6685, 0.0702, 0.8325], ["O", 0.0557, 0.664, 0.7111], ["O", 0.6885, 0.8067, 0.9611], ["O", 0.1323, 0.2953, 0.9603], ["O", 0.6485, 0.8596, 0.7662], ["O", 0.1688, 0.4499, 0.7437], ["Hf", 0.9943, 0.1755, 0.9333], ["O", 0.8739, 0.71, 0.9586], ["Si", 0.1075, 0.7679, 0.791], ["Hf", 0.3562, 0.2395, 0.7293], ["Hf", 0.5414, 0.5475, 0.8894], ["O", 0.3627, 0.7199, 0.6468], ["O", 0.966, 0.3008, 0.7045], ["Hf", 0.8869, 0.372, 0.8827], ["O", 0.9839, 0.5177, 0.9594], ["O", 0.7795, 0.4748, 0.7004], ["O", 0.3538, 0.101, 0.7993], ["O", 0.8015, 0.9895, 0.8341], ["O", 0.3773, 0.7007, 0.7714], ["O", 0.2855, 0.2955, 0.7678], ["O", 0.3411, 0.8424, 0.8641], ["Hf", 0.3129, 0.9402, 0.8315], ["Hf", 0.5642, 0.2277, 0.7899], ["O", 0.2986, 0.8448, 0.6969], ["Hf", 0.78, 0.9149, 0.8828], ["Hf", 0.3169, 0.4177, 0.6761], ["O", 0.0889, 0.937, 0.6877], ["O", 0.8651, 0.998, 0.6944], ["O", 0.6406, 0.49, 0.9163], ["O", 0.6087, 0.9509, 0.8697]]}, "structure_after_r2scan": {"lattice_angstrom": [[9.567, 5.524, 0.0], [-9.567, 5.524, 0.0], [0.0, 0.0, 46.121]], "sites_fractional": [["Ga", 0.0019, 0.5041, 0.6114], ["Ga", 0.1681, 0.8341, 0.6054], ["Ga", 0.0001, 0.0031, 0.605], ["Ga", 0.1656, 0.3347, 0.6073], ["Ga", 0.3395, 0.6758, 0.6072], ["Ga", 0.332, 0.1659, 0.6079], ["Ga", 0.4994, 0.5027, 0.6078], ["Ga", 0.6675, 0.8345, 0.6066], ["Ga", 0.5039, 0.0037, 0.6081], ["Ga", 0.6687, 0.3396, 0.6094], ["Ga", 0.834, 0.671, 0.6103], ["Ga", 0.8361, 0.1737, 0.6104], ["N", 0.1677, 0.6665, 0.5948], ["N", 0.3371, 0.0021, 0.5938], ["N", 0.1683, 0.17, 0.5932], ["N", 0.3333, 0.5043, 0.5948], ["N", 0.5035, 0.8381, 0.5926], ["N", 0.4992, 0.3339, 0.5953], ["N", 0.6677, 0.6671, 0.5942], ["N", 0.8338, 0.0062, 0.5948], ["N", 0.6705, 0.1737, 0.5955], ["N", 0.8371, 0.506, 0.5958], ["N", 0.9985, 0.8338, 0.5936], ["N", 0.0006, 0.3387, 0.595], ["Ga", 0.1661, 0.6654, 0.5522], ["Ga", 0.3346, 0.0007, 0.5517], ["Ga", 0.1675, 0.1676, 0.5514], ["Ga", 0.3334, 0.5007, 0.5521], ["Ga", 0.5003, 0.8341, 0.5513], ["Ga", 0.5002, 0.3332, 0.5524], ["Ga", 0.6673, 0.6665, 0.5521], ["Ga", 0.8329, 0.0015, 0.552], ["Ga", 0.6676, 0.1679, 0.5528], ["Ga", 0.8345, 0.5013, 0.5531], ["Ga", 0.9987, 0.8322, 0.5516], ["Ga", 0.9996, 0.3344, 0.5526], ["N", 0.0, 0.5, 0.5382], ["N", 0.1667, 0.8333, 0.5382], ["N", 0.0, 0.0, 0.5382], ["N", 0.1667, 0.3333, 0.5382], ["N", 0.3333, 0.6667, 0.5382], ["N", 0.3333, 0.1667, 0.5382], ["N", 0.5, 0.5, 0.5382], ["N", 0.6667, 0.8333, 0.5382], ["N", 0.5, 0.0, 0.5382], ["N", 0.6667, 0.3333, 0.5382], ["N", 0.8333, 0.6667, 0.5382], ["N", 0.8333, 0.1667, 0.5382], ["Ga", 0.0, 0.5, 0.4957], ["Ga", 0.1667, 0.8333, 0.4957], ["Ga", 0.0, 0.0, 0.4957], ["Ga", 0.1667, 0.3333, 0.4957], ["Ga", 0.3333, 0.6667, 0.4957], ["Ga", 0.3333, 0.1667, 0.4957], ["Ga", 0.5, 0.5, 0.4957], ["Ga", 0.6667, 0.8333, 0.4957], ["Ga", 0.5, 0.0, 0.4957], ["Ga", 0.6667, 0.3333, 0.4957], ["Ga", 0.8333, 0.6667, 0.4957], ["Ga", 0.8333, 0.1667, 0.4957], ["N", 0.1667, 0.6667, 0.4818], ["N", 0.3333, 1.0, 0.4818], ["N", 0.1667, 0.1667, 0.4818], ["N", 0.3333, 0.5, 0.4818], ["N", 0.5, 0.8333, 0.4818], ["N", 0.5, 0.3333, 0.4818], ["N", 0.6667, 0.6667, 0.4818], ["N", 0.8333, 1.0, 0.4818], ["N", 0.6667, 0.1667, 0.4818], ["N", 0.8333, 0.5, 0.4818], ["N", 0.0, 0.8333, 0.4818], ["N", 1.0, 0.3333, 0.4818], ["Ga", 0.1667, 0.6667, 0.4394], ["Ga", 0.3333, 1.0, 0.4394], ["Ga", 0.1667, 0.1667, 0.4394], ["Ga", 0.3333, 0.5, 0.4394], ["Ga", 0.5, 0.8333, 0.4394], ["Ga", 0.5, 0.3333, 0.4394], ["Ga", 0.6667, 0.6667, 0.4394], ["Ga", 0.8333, 1.0, 0.4394], ["Ga", 0.6667, 0.1667, 0.4394], ["Ga", 0.8333, 0.5, 0.4394], ["Ga", 0.0, 0.8333, 0.4394], ["Ga", 1.0, 0.3333, 0.4394], ["N", 0.0, 0.5, 0.4255], ["N", 0.1667, 0.8333, 0.4255], ["N", 0.0, 0.0, 0.4255], ["N", 0.1667, 0.3333, 0.4255], ["N", 0.3333, 0.6667, 0.4255], ["N", 0.3333, 0.1667, 0.4255], ["N", 0.5, 0.5, 0.4255], ["N", 0.6667, 0.8333, 0.4255], ["N", 0.5, 0.0, 0.4255], ["N", 0.6667, 0.3333, 0.4255], ["N", 0.8333, 0.6667, 0.4255], ["N", 0.8333, 0.1667, 0.4255], ["Ga", 0.0, 0.5, 0.3831], ["Ga", 0.1667, 0.8333, 0.3831], ["Ga", 0.0, 0.0, 0.3831], ["Ga", 0.1667, 0.3333, 0.3831], ["Ga", 0.3333, 0.6667, 0.3831], ["Ga", 0.3333, 0.1667, 0.3831], ["Ga", 0.5, 0.5, 0.3831], ["Ga", 0.6667, 0.8333, 0.3831], ["Ga", 0.5, 0.0, 0.3831], ["Ga", 0.6667, 0.3333, 0.3831], ["Ga", 0.8333, 0.6667, 0.3831], ["Ga", 0.8333, 0.1667, 0.3831], ["N", 0.1667, 0.6667, 0.3692], ["N", 0.3333, 1.0, 0.3692], ["N", 0.1667, 0.1667, 0.3692], ["N", 0.3333, 0.5, 0.3692], ["N", 0.5, 0.8333, 0.3692], ["N", 0.5, 0.3333, 0.3692], ["N", 0.6667, 0.6667, 0.3692], ["N", 0.8333, 1.0, 0.3692], ["N", 0.6667, 0.1667, 0.3692], ["N", 0.8333, 0.5, 0.3692], ["N", 0.0, 0.8333, 0.3692], ["N", 1.0, 0.3333, 0.3692], ["H", 0.3333, 1.0, 0.3471], ["H", 0.1667, 0.1667, 0.3471], ["H", 0.3333, 0.5, 0.3471], ["H", 0.5, 0.8333, 0.3471], ["H", 0.6667, 0.6667, 0.3471], ["H", 0.6667, 0.1667, 0.3471], ["H", 0.8333, 0.5, 0.3471], ["H", 0.0, 0.8333, 0.3471], ["H", 1.0, 0.3333, 0.3471], ["Ga", 0.9978, 0.4989, 0.9986], ["Ga", 0.1678, 0.8295, 0.0009], ["Ga", 0.0001, 0.0017, 1.0], ["Ga", 0.1641, 0.3306, 0.999], ["Ga", 0.3329, 0.6611, 0.9987], ["Ga", 0.3273, 0.1618, 0.0027], ["Ga", 0.4966, 0.4908, 0.0003], ["Ga", 0.6656, 0.8276, 0.0], ["Ga", 0.4993, 0.9987, 0.0005], ["Ga", 0.6636, 0.3298, 0.9997], ["Ga", 0.8361, 0.6667, 0.9993], ["Ga", 0.8335, 0.1668, 0.0012], ["N", 0.1671, 0.6621, 0.0136], ["N", 0.3334, 0.9951, 0.015], ["N", 0.1619, 0.1654, 0.015], ["N", 0.3321, 0.495, 0.0135], ["N", 0.4998, 0.831, 0.0127], ["N", 0.4981, 0.3253, 0.0151], ["N", 0.6653, 0.6594, 0.0136], ["N", 0.8313, 0.9983, 0.0141], ["N", 0.6656, 0.1657, 0.0139], ["N", 0.8296, 0.4979, 0.013], ["N", 0.0019, 0.8345, 0.0136], ["N", 0.9989, 0.3348, 0.0137], ["Ga", 0.1669, 0.6656, 0.0558], ["Ga", 0.3335, 0.9991, 0.0567], ["Ga", 0.1654, 0.1667, 0.0566], ["Ga", 0.3329, 0.499, 0.0558], ["Ga", 0.4998, 0.8328, 0.0556], ["Ga", 0.5003, 0.3326, 0.0567], ["Ga", 0.6666, 0.6653, 0.0559], ["Ga", 0.8332, 0.9998, 0.0562], ["Ga", 0.6664, 0.1669, 0.0562], ["Ga", 0.8329, 0.4999, 0.0557], ["Ga", 0.0004, 0.8339, 0.056], ["Ga", 0.0004, 0.3343, 0.0559], ["N", 0.0, 0.5, 0.0702], ["N", 0.1667, 0.8333, 0.0702], ["N", 0.0, 0.0, 0.0702], ["N", 0.1667, 0.3333, 0.0702], ["N", 0.3333, 0.6667, 0.0702], ["N", 0.3333, 0.1667, 0.0702], ["N", 0.5, 0.5, 0.0702], ["N", 0.6667, 0.8333, 0.0702], ["N", 0.5, 0.0, 0.0702], ["N", 0.6667, 0.3333, 0.0702], ["N", 0.8333, 0.6667, 0.0702], ["N", 0.8333, 0.1667, 0.0702], ["Ga", 0.0, 0.5, 0.1126], ["Ga", 0.1667, 0.8333, 0.1126], ["Ga", 0.0, 0.0, 0.1126], ["Ga", 0.1667, 0.3333, 0.1126], ["Ga", 0.3333, 0.6667, 0.1126], ["Ga", 0.3333, 0.1667, 0.1126], ["Ga", 0.5, 0.5, 0.1126], ["Ga", 0.6667, 0.8333, 0.1126], ["Ga", 0.5, 0.0, 0.1126], ["Ga", 0.6667, 0.3333, 0.1126], ["Ga", 0.8333, 0.6667, 0.1126], ["Ga", 0.8333, 0.1667, 0.1126], ["N", 0.1667, 0.6667, 0.1265], ["N", 0.3333, 1.0, 0.1265], ["N", 0.1667, 0.1667, 0.1265], ["N", 0.3333, 0.5, 0.1265], ["N", 0.5, 0.8333, 0.1265], ["N", 0.5, 0.3333, 0.1265], ["N", 0.6667, 0.6667, 0.1265], ["N", 0.8333, 1.0, 0.1265], ["N", 0.6667, 0.1667, 0.1265], ["N", 0.8333, 0.5, 0.1265], ["N", 0.0, 0.8333, 0.1265], ["N", 1.0, 0.3333, 0.1265], ["Ga", 0.1667, 0.6667, 0.1689], ["Ga", 0.3333, 1.0, 0.1689], ["Ga", 0.1667, 0.1667, 0.1689], ["Ga", 0.3333, 0.5, 0.1689], ["Ga", 0.5, 0.8333, 0.1689], ["Ga", 0.5, 0.3333, 0.1689], ["Ga", 0.6667, 0.6667, 0.1689], ["Ga", 0.8333, 1.0, 0.1689], ["Ga", 0.6667, 0.1667, 0.1689], ["Ga", 0.8333, 0.5, 0.1689], ["Ga", 0.0, 0.8333, 0.1689], ["Ga", 1.0, 0.3333, 0.1689], ["N", 0.0, 0.5, 0.1828], ["N", 0.1667, 0.8333, 0.1828], ["N", 0.0, 0.0, 0.1828], ["N", 0.1667, 0.3333, 0.1828], ["N", 0.3333, 0.6667, 0.1828], ["N", 0.3333, 0.1667, 0.1828], ["N", 0.5, 0.5, 0.1828], ["N", 0.6667, 0.8333, 0.1828], ["N", 0.5, 0.0, 0.1828], ["N", 0.6667, 0.3333, 0.1828], ["N", 0.8333, 0.6667, 0.1828], ["N", 0.8333, 0.1667, 0.1828], ["Ga", 0.0, 0.5, 0.2252], ["Ga", 0.1667, 0.8333, 0.2252], ["Ga", 0.0, 0.0, 0.2252], ["Ga", 0.1667, 0.3333, 0.2252], ["Ga", 0.3333, 0.6667, 0.2252], ["Ga", 0.3333, 0.1667, 0.2252], ["Ga", 0.5, 0.5, 0.2252], ["Ga", 0.6667, 0.8333, 0.2252], ["Ga", 0.5, 0.0, 0.2252], ["Ga", 0.6667, 0.3333, 0.2252], ["Ga", 0.8333, 0.6667, 0.2252], ["Ga", 0.8333, 0.1667, 0.2252], ["N", 0.1667, 0.6667, 0.2391], ["N", 0.3333, 1.0, 0.2391], ["N", 0.1667, 0.1667, 0.2391], ["N", 0.3333, 0.5, 0.2391], ["N", 0.5, 0.8333, 0.2391], ["N", 0.5, 0.3333, 0.2391], ["N", 0.6667, 0.6667, 0.2391], ["N", 0.8333, 1.0, 0.2391], ["N", 0.6667, 0.1667, 0.2391], ["N", 0.8333, 0.5, 0.2391], ["N", 0.0, 0.8333, 0.2391], ["N", 1.0, 0.3333, 0.2391], ["H", 0.3333, 1.0, 0.2612], ["H", 0.1667, 0.1667, 0.2612], ["H", 0.3333, 0.5, 0.2612], ["H", 0.5, 0.8333, 0.2612], ["H", 0.6667, 0.6667, 0.2612], ["H", 0.6667, 0.1667, 0.2612], ["H", 0.8333, 0.5, 0.2612], ["H", 0.0, 0.8333, 0.2612], ["H", 1.0, 0.3333, 0.2612], ["O", 0.1363, 0.9048, 0.9102], ["O", 0.198, 0.851, 0.7632], ["O", 0.4665, 0.4078, 0.701], ["Si", 0.5248, 0.8502, 0.6591], ["Hf", 0.1745, 0.105, 0.7843], ["Si", 0.8319, 0.8299, 0.9482], ["O", 0.0808, 0.1126, 0.9015], ["O", 0.6841, 0.2596, 0.8958], ["Hf", 0.1758, 0.8949, 0.7231], ["O", 0.0126, 0.5185, 0.652], ["O", 0.9472, 0.9485, 0.7772], ["O", 0.2, 0.7483, 0.8141], ["Hf", 0.8674, 0.8334, 0.6839], ["Hf", 0.7849, 0.8057, 0.7566], ["O", 0.5218, 0.1304, 0.842], ["O", 0.5413, 0.8628, 0.6934], ["O", 0.67, 0.1817, 0.698], ["Si", 0.503, 0.8631, 0.7742], ["O", 0.6373, 0.7165, 0.8707], ["O", 0.4384, 0.2299, 0.9214], ["O", 0.4981, 0.0205, 0.9594], ["O", 0.8309, 0.8301, 0.9136], ["O", 0.2545, 0.5482, 0.6903], ["O", 0.0522, 0.1334, 0.8148], ["Hf", 0.9673, 0.2549, 0.8062], ["O", 0.3652, 0.0845, 0.7113], ["O", 0.4611, 0.7887, 0.9115], ["Hf", 0.6679, 0.1376, 0.9335], ["Hf", 0.0045, 0.1813, 0.6784], ["Hf", 0.8852, 0.5809, 0.7382], ["O", 0.4863, 0.4923, 0.6479], ["O", 0.0142, 0.9968, 0.6456], ["O", 0.4899, 0.5423, 0.7913], ["Si", 0.3328, 0.6418, 0.9261], ["O", 0.4798, 0.4292, 0.963], ["O", 0.4606, 0.0227, 0.9049], ["Hf", 0.0336, 0.6624, 0.9311], ["Hf", 0.812, 0.3343, 0.6773], ["Hf", 0.4756, 0.2088, 0.8789], ["O", 0.7068, 0.5901, 0.7573], ["O", 0.3521, 0.6438, 0.9603], ["O", 0.8209, 0.1723, 0.9609], ["Hf", 0.309, 0.9989, 0.9395], ["O", 0.6898, 0.6836, 0.6993], ["Hf", 0.1787, 0.664, 0.6779], ["O", 0.1953, 0.6484, 0.9169], ["O", 0.4783, 0.3749, 0.8653], ["O", 0.6501, 0.829, 0.6461], ["O", 0.1417, 0.4267, 0.8066], ["O", 0.3587, 0.5267, 0.909], ["O", 0.1552, 0.8415, 0.6453], ["O", 0.9569, 0.9881, 0.9593], ["O", 0.2934, 0.125, 0.6471], ["Si", 0.1555, 0.9835, 0.6561], ["O", 0.7244, 0.1945, 0.7967], ["O", 0.6852, 0.3674, 0.6494], ["O", 0.5001, 0.975, 0.7515], ["Hf", 0.2958, 0.5007, 0.778], ["O", 0.4991, 0.9301, 0.8068], ["O", 0.9719, 0.917, 0.8636], ["O", 0.9079, 0.4208, 0.7466], ["O", 0.2596, 0.0597, 0.8658], ["O", 0.6465, 0.4272, 0.805], ["Si", 0.6417, 0.5594, 0.7913], ["O", 0.5277, 0.9911, 0.6471], ["Hf", 0.6478, 0.5159, 0.6762], ["Si", 0.1105, 0.9986, 0.8859], ["Si", 0.5483, 0.3696, 0.9412], ["Hf", 0.9124, 0.9067, 0.8209], ["O", 0.1845, 0.8224, 0.9607], ["O", 0.2787, 0.1115, 0.9653], ["O", 0.9302, 0.5594, 0.8949], ["O", 0.7571, 0.7216, 0.8029], ["O", 0.957, 0.2242, 0.7632], ["Si", 0.003, 0.3506, 0.7401], ["Si", 0.4554, 0.8901, 0.8875], ["O", 0.1622, 0.3189, 0.6472], ["O", 0.192, 0.2498, 0.6992], ["O", 0.9708, 0.3156, 0.909], ["O", 0.524, 0.2735, 0.7527], ["O", 0.7679, 0.0437, 0.913], ["Hf", 0.5026, 0.0083, 0.7097], ["O", 0.9243, 0.7957, 0.7266], ["O", 0.1764, 0.0647, 0.7431], ["O", 0.8627, 0.2603, 0.8445], ["O", 0.6468, 0.314, 0.9575], ["O", 0.957, 0.6521, 0.7797], ["O", 0.8665, 0.2081, 0.6505], ["O", 0.8134, 0.6795, 0.6506], ["O", 0.1016, 0.9013, 0.8116], ["Hf", 0.6674, 0.0703, 0.8325], ["O", 0.0576, 0.6684, 0.7113], ["O", 0.687, 0.806, 0.9614], ["O", 0.1243, 0.2922, 0.9608], ["O", 0.6493, 0.864, 0.7671], ["O", 0.1681, 0.4549, 0.7441], ["Hf", 0.9899, 0.1739, 0.9333], ["O", 0.873, 0.7121, 0.9589], ["Si", 0.1049, 0.7704, 0.791], ["Hf", 0.3575, 0.2454, 0.7296], ["Hf", 0.5225, 0.538, 0.8899], ["O", 0.3653, 0.7212, 0.6472], ["O", 0.9661, 0.306, 0.7046], ["Hf", 0.882, 0.3739, 0.8824], ["O", 0.9804, 0.5223, 0.9601], ["O", 0.7784, 0.4766, 0.7006], ["O", 0.352, 0.1093, 0.8005], ["O", 0.792, 0.9804, 0.8356], ["O", 0.3767, 0.7051, 0.7718], ["O", 0.284, 0.301, 0.7679], ["O", 0.3339, 0.8431, 0.8641], ["Hf", 0.3099, 0.9406, 0.831], ["Hf", 0.5628, 0.2328, 0.7908], ["O", 0.3006, 0.8493, 0.6971], ["Hf", 0.7689, 0.9087, 0.8825], ["Hf", 0.3173, 0.4245, 0.6766], ["O", 0.0929, 0.9422, 0.6882], ["O", 0.8701, 0.0029, 0.6954], ["O", 0.6298, 0.4916, 0.9171], ["O", 0.6019, 0.9512, 0.8698]]}, "definitions": "The barrier for holes is the channel's valence edge less the insulator's, and that for electrons is the insulator's conduction edge less the channel's. By our own rule, the glass's valence edge passes over one filled level for every 20 anions, which in oxides usually puts it 0.2 to 0.7 eV under the highest, and with nitrogen can put it further. Its conduction edge passes over up to as many empty levels that are spread over fewer than ten atoms.", "notes_on_the_results": {"known_limit": "Against 12 measured cases on GaN and SiC, ten of this method's conduction edges were within about 0.8 eV, as often high as low. MgO's was about 3 eV too low, and that of an oxide of Al and Ti 1.5 eV too high. So a change in the barrier for electrons between insulators was no better than predicting none. "}, "run_times": ["r²SCAN and HSE06 on the channel's crystal (4 atoms): 11 s on 16 vCPUs (Intel Xeon).", "melt, quench and vibrations of the glass with PET-MAD, 6 runs (102 atoms): 1,969 to 2,621 s each on 4 vCPUs (AMD EPYC).", "r²SCAN relaxation of the glass in the DFT code, 6 runs (102 atoms): 174 to 953 s each on 16 vCPUs (AMD EPYC, Intel Xeon).", "levels of the glass in the DFT code, once with HSE06 and twice with dielectric-dependent PBE0, 6 runs (102 atoms): 341 to 704 s each on 16 vCPUs (AMD EPYC, Intel Xeon).", "melt and quench of the insulator on the channel with PET-MAD, 10 runs (288 atoms): 689 to 1,713 s each on 16 vCPUs (AMD EPYC, Intel Xeon).", "r²SCAN relaxation of the stack in the DFT code, 10 runs (378 atoms): 384 to 1,219 s each on 16 vCPUs (AMD EPYC, Intel Xeon)."]}